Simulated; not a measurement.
{"formula": "Gd3AlVS7", "space_group": "P6_3", "property": "altermagnetism and spin splitting", "method": {"name": "r²SCAN", "program": "dft", "known_error": "Its classing of a given order agreed with a second analysis for all 137 antiferromagnets in our tests, and r²SCAN overstated the largest splitting by 40% in the one metal that we set against photoemission (Yang et al., arXiv:2405.12575)."}, "notes": ["These values belong to the calculated collinear order, which may well not be the real one, and another order would have others.", "A mean splitting is over a k-mesh with points where symmetry allows no splitting, which in our tests made it typically 5% too low, and can hide most of a small one.", "The remaining notes are on the crystal's structure and ground state.", "r²SCAN can choose the wrong magnetic order, or give one to a crystal that really has none."], "caution": "The crystal's structure or ground state is in some doubt; see the notes after the results.", "structure": {"cell": {"a": 9.707, "c": 6.17}, "sites": [["Gd", "6c", 0.1535, 0.3782, 0], ["Al", "2b", "1/3", "2/3", 0.4246], ["V", "2a", 0, 0, 0.3363], ["S", "2b", "1/3", "2/3", 0.786], ["S", "6c", 0.1006, 0.2347, 0.5891], ["S", "6c", 0.0925, 0.5707, 0.273]], "relaxed_in": "r²SCAN", "starting_structure": "a calculated one from the Materials Project"}, "values": {"is_altermagnet": true, "largest_spin_moment_within_a_sphere_μB": 6.98, "wave_type": "d", "mean_splitting_in_the_top_1_eV_of_filled_states_eV": 0.005, "mean_splitting_in_the_bottom_1_eV_of_empty_states_eV": 0.006, "largest_splitting_in_those_filled_states_eV": 0.04, "is_clearly_below_other_sorts_of_order": false, "best_other_order_less_best_altermagnet_meV_per_magnetic_atom": 0.0}, "ground_state": {"method": "r²SCAN", "program": "dft", "energy_above_hull_meV_per_atom": 0, "magnetic_order": "antiferromagnetic", "kind_of_order_is_decided_in_this_method": false}, "notes_on_the_results": {"notes": ["In the calculated order, V spins are opposed in all of the V–V pairs at 3.09 Å. In the calculated order, Gd spins are opposed in 2/3 of the Gd–Gd pairs at 4.24 Å and in 1/3 at 4.44 Å. The real crystal's pattern can be another.", "It is an altermagnet, of d-wave type. No translation or inversion takes one spin's atoms to the other's, but a twofold screw rotation does. So the two spins' bands are split, with a sign that changes across two surfaces through Γ. Of the orders that were searched, the best that isn't an altermagnet lies within 0.5 meV per Gd or V atom of it, which is too close to rank. That compares the best order of each sort on the structure and k-points of the search's rougher runs, and so leaves out what each gains by relaxing. An order that alternates from cell to cell is no altermagnet. For each of the 7 distinct ways to double the cell, the one that is most like this order was also run, with no atom moved from this order's own relaxed structure. The lowest of those, which alternates across the (100) planes, lies within 0.5 meV per Gd or V atom of it, which is too close to rank. The energy that is given for the best other order counts the lowest of the doubled cells too.", "The splittings leave out spin–orbit coupling, and are between each band and the same band of the other spin at its k-point. The largest splitting found in the top 1 eV of the filled states is 0.040 eV, between −0.45 and −0.41 eV from the valence top, at a point near k = (0.25, 0.38, 0.4). Bands are paired in order of energy, which understates a splitting where they cross. Here k is in the reciprocal axes of the conventional cell.", "The remaining notes are on the crystal's structure and ground state.", "The magnetic order is undecided, since the lowest states are too close to rank with confidence.", "Without a U, the gap in r²SCAN of a compound with moments on an open d shell can be several times too narrow."]}, "run_times": {"this_property": ["r²SCAN single point, 8 runs (spin-polarised): from 57 s to 1.8 min (both of those: 48 atoms, 32 k-points) on 16 vCPUs (AMD EPYC), summing to 10 min."]}}